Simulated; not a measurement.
{"formula": "Zn(OH)2", "space_group": "P2_12_12_1", "property": "second-order optical susceptibility", "method": {"name": "r²SCAN perturbation theory to third order, for the electrons at low frequency with the ions held", "program": "The DFT code, with our own scripts for the figures over directions", "known_error": "In our tests on 17 crystals with gaps over 1.5 eV in r²SCAN, a main entry was typically 15% from the one measured with infrared light and at worst 3 times it, in NaNO₂, and small entries were far rougher."}, "notes": ["The response has local fields but no excitons, and keeps r²SCAN's own gap, which is about 3.5 eV on its k-mesh, though a mesh can miss the band edges.", "d is half of χ⁽²⁾, in Voigt's notation with x, y and z along a, b and c. Symmetry, and Kleinman's at low frequency, gives the entries that aren't listed, and all change sign in the inverted crystal.", "A powder's d is Kurtz and Perry's root mean square over orientations, which ignores phase matching. The largest d is a size, without its sign.", "Miller's ratio is the powder's d over the cube of the mean linear susceptibility.", "The groups that contain hydrogen are held in one orientation here. In a real crystal such groups often turn or are disordered, which can average their share of the effect away.", "r²SCAN can make the gap of an oxide of Zn far too narrow and the electrons' response too large, as in our tests it made ZnO's d₃₃ three times what Zu et al. (arXiv:2304.14532) measured.", "The remaining notes are on the crystal's structure and ground state.", "The gap in r²SCAN is typically 20 to 30% too narrow, by our tests."], "structure": {"cell": {"a": 4.921, "b": 5.236, "c": 8.063}, "sites": [["Zn", "4a", 0.0617, 0.1561, 0.1268], ["O", "4a", 0.1349, 0.6107, 0.5821], ["O", "4a", 0.1872, 0.836, 0.2201], ["H", "4a", 0.143, 0.1376, 0.7827], ["H", "4a", 0.1953, 0.4366, 0.6086]], "relaxed_in": "r²SCAN", "starting_structure": "a calculated one from the Materials Project"}, "values": {"powder_d_pm_per_V": 0.15, "largest_d_with_pump_and_harmonic_polarised_alike_pm_per_V": 0.21, "light_polarised_for_that_d": "at θ = 55° from z and φ = 45° from x", "d_pm_per_V": {"d14": 0.18}, "refractive_indices_for_light_polarised": {"along a": 1.611, "along b": 1.609, "along c": 1.61}, "miller_ratio_pm_per_V": 0.037}, "measured": ["Measured: refractive index 1.58 (wülfingite, at 589 nm, greatest principal value).", "Measured: refractive index 1.5777 (at 589 nm, middle principal value).", "Measured: refractive index 1.5796 (at 589 nm, greatest principal value)."], "ground_state": {"method": "r²SCAN", "program": "dft", "energy_above_hull_meV_per_atom": 1, "magnetic_order": "none"}, "run_times": {"this_property": ["r²SCAN DFPT Raman tensors and χ⁽²⁾ with their ground state (20 atoms, 24 k-points, 75-point k-mesh for the density and further k-points of its own for the field's response): 2.2 min on 16 vCPUs (Intel Xeon)."]}}